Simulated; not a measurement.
{"film": "amorphous Ga–Zn oxide (Ga:Zn = 1:2)", "defect": "one added H", "method": "Plane-wave PAW DFT in VASP 6.6.1, with the potentials In_d, Ga_d_GW, Zn, O and H, at 450 eV, in a periodic amorphous cell of about 72 metal atoms, made self-consistent at the one k-point (¼, ¼, ¼). Each run begins with a rough one in PBEsol, which in a charged cell gives a BRMIX warning, as it starts from neutral atoms. Every run is a single point at a structure that r²SCAN relaxed in our DFT code, in a cell that a learned potential had quenched. A defect's structure is a minimum from a search about one site. It needn't be the lowest there, nor its charge the stable one. The cell has one defect for about 100 O, and a uniform background cancels any charge. Its O are matched to the perfect film's by the least movement, which also names any vacant site, and a distance from the defect is from the nearest of that site and its H. r²SCAN and LAK are meta-GGAs, and HSE06 is a screened hybrid. A quadrupole coupling, as NMR sees it, is C_Q = eQV_zz/h, where V_zz is the largest principal value in size of the electric field gradient at the nucleus, with the atoms at rest and no spin. η is that tensor's asymmetry, from 0 to 1, and near 1 the sign of C_Q means little. Q is 2.85783 for ²H, −25.58 for ¹⁷O, 772 for ¹¹⁵In, 107 for ⁷¹Ga and 122 for ⁶⁷Zn, in mb (Pyykkö, Mol. Phys. 116, 1328, 2018), the last good to 8%. The cores are frozen, so their polarisation is left out. The atoms described are any H, any hydroxyl's O, the nearest metal to any H on metal and, where electrons are trapped, the nearby metal or pair of metals whose spheres gain most s electrons in r²SCAN. Beside an H, those must also match the metals that hold the electrons in our DFT code. If that leaves no O or no metal, the most changed one is added, which is that within 4 Å whose 1s level the defect moves most, up or down. In, Ga and Zn count as bonded to O within 2.65, 2.35 and 2.5 Å, and to H within 2.45, 2.2 and 2.25, and H to O within 1.3.", "film's_making": "The film is modelled by 7 cubic, periodic and stoichiometric cells of 156 atoms, with no surface and no hydrogen of their own. A learned potential cooled each from a melt, at 30 K/ps from 1,900 to 700 K, at no pressure. Most compositions were cooled more slowly, but those like this one then tend to crystallise. 1 more of this film's cells was dropped for beginning to crystallise. r²SCAN relaxed the cells to zero pressure, though a cube keeps a shear stress of about 1 GPa, and aged them: it put a vacancy (neutral, and +2) or a proton at each O, or a hydride beside each metal atom, relaxed, undid that and relaxed again, and kept any form that was over 0.04 eV lower with no O–O or metal–metal bond. A wider search can still find lower ones. A sputtered or ALD film isn't made so, and its structure may differ.", "known_errors": "Against PySCF's r²SCAN with all electrons in 11 small molecules, the gradients at In, Ga and Zn were on average 10 to 12% too small with the usual potentials, and 2 to 4% with semicore ones, which free the next s and p shells. With either they were about 4% too small at O, and 3% too large at H. In four cells of amorphous InGaZnO₄, semicore potentials raised In's by 10%, Ga's by 9% and Zn's by 4%. No value here is corrected for that. In five defects' cells with the usual potentials, a cutoff of 600 eV or four k-points moved an element's in r²SCAN by under 1% on average. No larger cell was tried, and no second code has repeated a film.", "lab_check": "Against seven measured couplings of Zn, Ga and O in crystalline oxides and hydroxides, r²SCAN's median miss was 20%, which misses our bar of 15%, LAK's 20% and HSE06's 18%. r²SCAN's were 20 to 26% too small at three Ga, 43% at the one Zn, and up to 17% too large at three O. With semicore potentials, which we tried afterwards, its median miss was 18%. We found none at In or H, or in a film.", "series": "Quadrupole couplings: added H atoms in amorphous Ga–Zn oxide (Ga:Zn = 1:2)", "cell": {"name": "cell 4, site 75", "atoms_with_no_defect": "Ga24 Zn48 O84", "side_Å": 12.56, "film's_density_g/cm³": 5.14}, "charge": "+1", "hydrogen_is": "a hydroxyl", "atoms_within_4_Å_of_the_defect_or_described_below,_by_their_numbers_in_this_cell,_xyz_in_Å": "H 156: 0.00 0.00 0.00; O 124: -0.47 -0.53 -0.68; O 153: 0.84 0.86 1.46; Ga 18: -0.77 -2.33 -0.10; Zn 35: -0.99 0.61 -2.26; Zn 42: -0.81 0.80 2.58; Ga 23: 2.31 -0.11 1.92; O 140: 2.94 -0.88 0.34; O 79: -1.99 2.16 -1.26; O 130: -2.63 0.75 1.81; O 90: 0.87 -3.15 0.34; Zn 43: 1.58 2.66 1.19; O 148: 0.39 2.02 -2.69; O 87: -1.88 -2.51 1.30; Zn 63: -0.33 3.20 -1.12; Ga 6: 2.38 -2.47 -0.43; Zn 27: -3.15 1.45 0.13; Zn 67: 2.22 1.67 -2.15; O 75: 1.72 -2.45 -2.23; O 123: -1.40 -3.04 -1.69; Zn 46: -3.00 -1.14 1.97; O 98: 2.61 2.72 -0.55; O 134: 0.03 3.75 0.69; O 91: 1.92 -1.47 3.14", "about_this_form": ["The perfect film here is a lower form of the cell, to which the search for this defect led.", "The film doesn't go back once this defect is undone, so its changes include a lasting rearrangement."], "nuclei": [{"nucleus": "²H of atom 156", "is": "a hydroxyl's H", "neighbours_(and_how_many_O_each_metal_has)": "nearest O at 0.984 and 1.89 Å; its O has Ga at 1.91 Å (4 O), Zn at 2.02 Å (4 O)", "C_Q_MHz": {"r²SCAN": 0.236, "LAK": 0.235, "HSE06": 0.236}, "η": {"r²SCAN": 0.11, "LAK": 0.11, "HSE06": 0.11}}, {"nucleus": "¹⁷O of atom 124", "is": "a hydroxyl's O", "neighbours_(and_how_many_O_each_metal_has)": "Ga at 1.91 Å (4 O), Zn at 2.02 Å (4 O); H at 0.984 Å", "from_the_defect_Å": 0.98, "in_the_perfect_film": "Ga at 1.87 Å (4 O), Zn at 1.89 Å (4 O), Zn at 2.02 Å (4 O)", "moved_from_there_Å": 0.66, "in_the_perfect_film_in_r²SCAN": {"C_Q_MHz": 5.76, "η": 0.62}, "C_Q_MHz": {"r²SCAN": 7.26, "LAK": 7.0, "HSE06": 7.44}, "η": {"r²SCAN": 0.5, "LAK": 0.59, "HSE06": 0.49}}, {"nucleus": "⁶⁷Zn of atom 27", "is": "the most changed metal within 4 Å", "neighbours": "O at 1.90, 1.95, 2.01 and 2.11 Å; nearest metal Zn at 3.18 Å", "from_the_defect_Å": 3.47, "in_the_perfect_film": "O at 1.92, 2.00, 2.02 and 2.03 Å; nearest metal Zn at 2.97 Å", "moved_from_there_Å": 0.98, "in_the_perfect_film_in_r²SCAN": {"C_Q_MHz": -12.0, "η": 0.51}, "C_Q_MHz": {"r²SCAN": -21.5, "LAK": -21.7, "HSE06": -22.4}, "η": {"r²SCAN": 0.66, "LAK": 0.67, "HSE06": 0.65}}], "other_atoms_within_4_Å": {"columns": "the atom (and its neighbours), its distance from the defect in Å, C_Q in MHz in the perfect film in r²SCAN, the same here in r²SCAN, LAK and HSE06, and η here in r²SCAN", "rows": ["O 153 (GaZn2) 1.89 4.99 3.89 3.62 4.02 0.46", "Ga 18 (4 O) 2.45 -15.1 -15.7 -15.7 -16.6 0.57", "Zn 35 (4 O) 2.54 29.6 -16.3 -16.6 -17.0 0.89", "Zn 42 (4 O) 2.82 -16.1 -12.2 -12.3 -12.7 0.80", "Ga 23 (4 O) 3.01 -11.8 -8.3 -8.2 -8.8 0.62", "O 140 (Ga2Zn) 3.09 5.88 5.87 5.45 6.09 0.52", "O 79 (Zn4) 3.20 3.01 -2.15 -2.02 -2.25 0.75", "O 130 (Zn4, was Zn3) 3.28 2.35 2.34 2.13 2.45 0.37", "O 90 (Ga2Zn) 3.29 5.28 4.97 4.61 5.20 0.56", "Zn 43 (4 O) 3.31 -14.7 -10.6 -10.7 -11.0 0.12", "O 148 (GaZn4, was GaZn3) 3.38 1.73 -1.32 -1.31 -1.33 0.87", "O 87 (GaZn2) 3.40 5.05 5.09 4.80 5.25 0.70", "Zn 63 (4 O) 3.41 33.9 40.2 41.0 40.3 0.19", "Ga 6 (4 O) 3.45 22.2 18.3 18.3 19.0 0.48", "Zn 67 (4 O) 3.52 30.3 33.4 34.2 33.8 0.19", "O 75 (Ga3) 3.73 5.78 6.11 5.68 6.33 0.35", "O 123 (Ga2Zn) 3.75 5.99 5.65 5.25 5.87 0.28", "Zn 46 (4 O) 3.77 29.8 28.4 28.9 28.9 0.48", "O 98 (GaZn3) 3.81 2.86 3.39 3.28 3.44 0.31", "O 134 (Zn4) 3.81 1.96 2.01 1.91 2.07 0.95", "O 91 (Ga3) 3.97 6.30 6.33 5.97 6.53 0.32"]}, "run_times": ["r²SCAN ground state, with core levels and field gradients, in VASP, 2 runs (156 to 157 atoms): 558 to 600 s each on 16 vCPUs (AMD EPYC).", "LAK ground state, with core levels and field gradients, in VASP (157 atoms): 432 s on 16 vCPUs (Intel Xeon).", "HSE06 ground state, with core levels and field gradients, in VASP (157 atoms): 2,495 s on 16 vCPUs (Intel Xeon)."]}